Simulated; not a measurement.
{"material": "amorphous SiO₂/largely crystalline HfO₂ with an oxide layer of 50% Ce and 50% In", "family": "dipole layers between amorphous silica and largely crystalline hafnia", "design": {"dopant": "Ce", "codopant": "In", "share": 50}, "added_cations_1e14_per_cm2": {"Ce": 3.63, "In": 3.63}, "method": "Learned potentials made this structure. NEP89 quenched the two films, and PET-MAD relaxed them, and then, with every mass set to 25 u, melted the middle of the stack at 5000 K, held it at 3200 K for 4.5 ps, cooled it to 1400 K in 9 ps and then to 100 K, and relaxed it. r²SCAN at 500 eV (PAW, Γ point, dipole correction) then relaxed it for up to 12 steps, towards 0.12 eV/Å. Atoms tagged 0 stayed where the potentials put them, and those tagged 2 moved as one body. The undoped stacks' and crystalline oxides' values were calculated beforehand in the DFT code, with the same PAW files. A threshold shift is the vacuum step of a blank, which is the same stack with a layer of HfO₂, less this stack's.", "check_against_measurements": "This method missed its check: for six elements, differences between mean shifts were 0.32 V off, where 0.25 was allowed and predicting no change gives 0.44. That supports a large change's direction, and not its size. The other quantities are unchecked. No measured shift was compared for Ce. No measured shift was compared for In.", "limits": "There is no silicon channel, gate metal or fixed charge, and the layer was put at the interface by hand. The potentials have no explicit long-range electrostatics. PET-MAD's energies favour large dipoles more than r²SCAN's do, so it probably exaggerates differences between layers. The slab's free faces can set its gap. The melt's height is fixed by an assumed volume for each oxide, which the added thickness mostly repeats.", "note": "This is one small glass. Its step scatters from glass to glass by 0.6 to 1.2 V, depending on the layer, so only the mean of many is a prediction. A state's shares are as the DFT code divides it among the atoms, and another division would give other shares.", "zero_of_the_shifts": "The blank only adds HfO₂ to HfO₂, which should shift nothing, yet its vacuum step lies 0.26 ± 0.05 V from that of the stack with no layer, for an unknown cause. So the zero of these shifts is unsure by about that much, and those from the blank were mostly more negative than the measured ones.", "threshold_shift_of_all_cells_V": {"mean": -0.339, "standard_error": 0.061, "cells": 121, "mean_from_the_stack_with_no_layer": -0.083}, "r2SCAN": {"vacuum_step_hafnia_less_silica_eV": -1.169, "slab_gap_eV": 1.39, "highest_filled_state_shares": {"O": 0.95, "Si": 0.01, "Hf": 0.03, "Ce": 0.01, "In": 0.0}, "lowest_empty_state_shares": {"O": 0.04, "Si": 0.0, "Hf": 0.0, "Ce": 0.95, "In": 0.0}, "threshold_shift_V": -0.754, "largest_force_left_eV_per_angstrom": 0.115, "dopants": {"Ce": {"effective_coordination_number": 4.86, "oxygen_bond_angstrom": 2.237, "share_of_its_oxygens_on_Si": 0.48, "share_of_its_oxygens_on_Hf": 0.67}, "In": {"effective_coordination_number": 4.98, "oxygen_bond_angstrom": 2.118, "share_of_its_oxygens_on_Si": 0.48, "share_of_its_oxygens_on_Hf": 0.71}}, "Si_O_Si_bridges": 39, "oxygens_on_one_Si": 20, "O_O_bonds": 0}, "structure_from_the_learned_potentials": {"cell_angstrom": [10.5, 10.5, 29.0], "elements": "O O O O O Si O Si O O O O Si O Si O Si O Si O O O O Si O Si Si Si O Si O O O Si O Si Si O Si Si O O Si O O Si O Si O O O O O O O Si Si O O O O Si O O O O O O Si O O Si O O O O Hf O Hf Hf Hf Hf O O O O O O O Hf O O O O O O Hf O Hf Hf O O O O O O Hf O O O O Hf O Hf O O O Hf O Hf O O O O Hf O O O O O Hf Hf Hf O O Hf Hf O O Hf O Hf Hf Hf O O O O O Ce In Ce O In O In Ce O O O O Ce In O O O", "tags": "1110100010101001100111111110100100011111110100100011001110100000010000101121112222212122212111212212111121221121212122222211221222121111121121121111111111111111111111", "positions_angstrom": [[6.648, 0.989, 12.105], [2.717, 7.65, 9.796], [9.354, 8.428, 10.969], [7.817, 4.798, 7.948], [4.926, 5.732, 13.078], [1.522, 1.25, 6.198], [5.402, 3.393, 7.691], [4.64, 0.647, 6.329], [7.304, 7.465, 12.452], [2.52, 8.545, 5.378], [4.144, 4.621, 9.776], [1.077, 5.396, 6.678], [4.142, 0.674, 9.267], [9.558, 6.74, 7.91], [8.636, 4.002, 6.792], [9.497, 0.997, 9.273], [2.295, 1.971, 18.372], [3.071, 0.876, 6.084], [10.462, 2.067, 8.551], [4.72, 0.034, 10.618], [1.086, 6.352, 11.345], [7.608, 6.776, 9.801], [3.808, 2.179, 9.64], [9.534, 5.948, 14.442], [0.724, 9.482, 13.851], [1.99, 7.692, 11.258], [5.972, 10.121, 11.534], [1.106, 8.886, 6.095], [9.453, 5.809, 12.787], [4.436, 5.568, 5.696], [0.708, 10.421, 5.635], [0.783, 2.886, 9.698], [4.964, 9.688, 5.695], [10.241, 6.297, 6.49], [1.336, 2.779, 5.592], [9.926, 9.104, 14.71], [3.966, 3.33, 10.76], [0.205, 3.845, 11.999], [5.775, 2.106, 12.943], [1.111, 2.732, 11.272], [5.263, 3.168, 11.712], [9.514, 5.181, 10.105], [2.011, 4.146, 6.224], [2.916, 7.871, 12.568], [1.316, 8.785, 7.722], [4.153, 4.334, 8.176], [1.941, 2.883, 16.943], [5.995, 3.208, 6.167], [0.04, 7.7, 5.712], [4.352, 5.691, 7.317], [1.383, 9.204, 11.213], [9.373, 2.013, 15.924], [7.597, 3.036, 6.061], [9.241, 5.176, 5.823], [2.809, 10.304, 9.084], [10.346, 5.339, 11.505], [7.828, 7.952, 10.963], [9.753, 3.099, 7.533], [6.959, 9.282, 10.58], [5.626, 4.54, 5.302], [3.855, 8.33, 7.616], [4.02, 8.399, 5.987], [4.667, 7.1, 5.251], [5.421, 1.825, 5.563], [1.115, 1.322, 7.743], [2.623, 3.239, 11.628], [2.792, 3.655, 7.578], [5.012, 0.698, 7.913], [2.661, 8.774, 8.639], [3.067, 4.83, 5.182], [4.49, 1.482, 13.7], [8.626, 5.834, 8.878], [1.265, 6.759, 17.613], [9.719, 8.646, 19.24], [2.2, 2.126, 23.816], [2.289, 1.0, 14.802], [4.219, 0.46, 15.622], [7.5, 8.85, 16.256], [7.449, 8.523, 23.389], [2.198, 5.937, 22.294], [0.449, 8.524, 23.392], [0.45, 3.273, 23.391], [7.45, 7.05, 22.001], [9.286, 0.534, 20.261], [0.448, 9.775, 21.807], [6.244, 0.154, 15.011], [0.45, 1.802, 22.002], [5.7, 7.378, 23.815], [0.45, 4.525, 21.809], [6.691, 7.289, 17.2], [9.197, 9.817, 23.763], [9.845, 7.489, 14.785], [8.664, 6.591, 17.163], [2.127, 8.776, 19.29], [9.198, 2.126, 23.815], [6.749, 3.125, 13.722], [3.95, 8.523, 23.393], [7.448, 1.8, 22.001], [3.943, 10.034, 19.0], [5.698, 5.937, 22.293], [6.666, 5.227, 17.672], [2.42, 5.845, 20.235], [5.74, 7.315, 15.253], [7.127, 7.903, 19.041], [2.199, 7.376, 23.818], [8.3, 3.29, 18.888], [5.698, 0.688, 22.291], [9.199, 7.376, 23.817], [5.773, 0.176, 20.015], [3.406, 5.128, 17.958], [3.947, 4.523, 21.81], [1.664, 4.912, 16.618], [7.448, 9.774, 21.806], [0.585, 10.124, 19.675], [3.947, 9.773, 21.808], [6.918, 2.336, 16.615], [2.196, 9.818, 23.766], [2.198, 0.688, 22.292], [0.449, 7.051, 22.002], [9.199, 0.688, 22.29], [5.699, 2.127, 23.816], [5.698, 4.569, 23.768], [5.398, 5.77, 20.176], [9.093, 5.677, 20.097], [7.449, 3.272, 23.392], [3.949, 1.801, 22.003], [10.428, 4.589, 17.996], [3.949, 7.049, 22.005], [7.447, 4.524, 21.808], [2.196, 4.568, 23.768], [7.099, 4.881, 19.618], [9.199, 5.937, 22.293], [7.73, 9.649, 19.681], [8.56, 9.716, 14.053], [7.786, 0.344, 18.116], [3.884, 4.161, 19.707], [6.713, 8.799, 14.252], [9.198, 4.566, 23.765], [2.356, 0.624, 20.135], [2.942, 6.999, 18.726], [5.699, 9.818, 23.765], [9.939, 6.737, 18.542], [7.951, 0.454, 16.141], [3.949, 3.272, 23.393], [1.936, 3.21, 19.567], [3.918, 2.287, 18.694], [5.106, 0.187, 17.427], [8.004, 5.452, 14.781], [2.671, 0.482, 17.483], [8.371, 3.92, 16.569], [6.12, 1.776, 18.494], [2.484, 10.246, 13.055], [0.596, 1.368, 18.469], [3.826, 7.104, 14.305], [4.512, 8.178, 18.271], [0.773, 1.158, 16.185], [10.273, 3.336, 19.742], [5.394, 9.293, 12.777], [2.683, 5.8, 15.279], [0.869, 1.22, 11.802], [10.465, 4.945, 15.305], [6.718, 5.162, 12.856], [10.174, 10.255, 10.716], [3.683, 9.249, 14.888], [10.01, 9.93, 16.133], [5.822, 3.335, 19.802]]}, "structure_after_r2SCAN": {"cell_angstrom": [10.5, 10.5, 29.0], "elements": "O O O O O Si O Si O O O O Si O Si O Si O Si O O O O Si O Si Si Si O Si O O O Si O Si Si O Si Si O O Si O O Si O Si O O O O O O O Si Si O O O O Si O O O O O O Si O O Si O O O O Hf O Hf Hf Hf Hf O O O O O O O Hf O O O O O O Hf O Hf Hf O O O O O O Hf O O O O Hf O Hf O O O Hf O Hf O O O O Hf O O O O O Hf Hf Hf O O Hf Hf O O Hf O Hf Hf Hf O O O O O Ce In Ce O In O In Ce O O O O Ce In O O O", "tags": "1110100010101001100111111110100100011111110100100011001110100000010000101121112222212122212111212212111121221121212122222211221222121111121121121111111111111111111111", "positions_angstrom": [[6.637, 0.964, 12.115], [2.742, 7.597, 9.744], [9.289, 8.452, 10.955], [7.817, 4.798, 7.948], [4.878, 5.735, 12.875], [1.522, 1.25, 6.198], [5.402, 3.393, 7.691], [4.64, 0.647, 6.329], [7.238, 7.459, 12.396], [2.52, 8.545, 5.378], [4.154, 4.636, 9.774], [1.077, 5.396, 6.678], [4.111, 0.709, 9.241], [9.558, 6.74, 7.91], [8.636, 4.002, 6.792], [9.48, 1.021, 9.277], [2.229, 1.87, 18.237], [3.071, 0.876, 6.084], [10.462, 2.067, 8.551], [4.692, 0.131, 10.616], [1.047, 6.301, 11.227], [7.593, 6.761, 9.794], [3.743, 2.211, 9.6], [9.434, 5.967, 14.312], [0.561, 9.527, 13.586], [1.929, 7.652, 11.15], [5.926, 10.13, 11.502], [1.106, 8.886, 6.095], [9.385, 5.82, 12.661], [4.436, 5.568, 5.696], [0.708, 10.421, 5.635], [0.785, 2.916, 9.678], [4.964, 9.688, 5.695], [10.241, 6.297, 6.49], [1.336, 2.779, 5.592], [9.844, 9.106, 14.534], [3.945, 3.337, 10.737], [0.181, 3.822, 12.001], [5.757, 2.105, 12.914], [1.113, 2.744, 11.246], [5.262, 3.134, 11.652], [9.475, 5.108, 10.068], [2.011, 4.146, 6.224], [2.806, 7.855, 12.483], [1.316, 8.785, 7.722], [4.153, 4.334, 8.176], [1.862, 2.815, 16.779], [5.995, 3.208, 6.167], [0.04, 7.7, 5.712], [4.352, 5.691, 7.317], [1.338, 9.16, 11.032], [9.255, 1.98, 15.702], [7.597, 3.036, 6.061], [9.241, 5.176, 5.823], [2.808, 10.303, 9.078], [10.318, 5.293, 11.446], [7.774, 7.968, 10.921], [9.753, 3.099, 7.533], [6.88, 9.274, 10.528], [5.626, 4.54, 5.302], [3.855, 8.33, 7.616], [4.02, 8.399, 5.987], [4.667, 7.1, 5.251], [5.421, 1.825, 5.563], [1.115, 1.322, 7.743], [2.617, 3.261, 11.624], [2.792, 3.655, 7.578], [5.012, 0.698, 7.913], [2.661, 8.774, 8.639], [3.067, 4.83, 5.182], [4.452, 1.505, 13.647], [8.626, 5.834, 8.878], [1.202, 6.725, 17.355], [9.658, 8.593, 18.982], [2.134, 2.076, 23.573], [2.206, 0.961, 14.631], [4.116, 0.427, 15.509], [7.412, 8.747, 16.119], [7.384, 8.474, 23.146], [2.132, 5.888, 22.051], [0.384, 8.475, 23.149], [0.384, 3.224, 23.148], [7.384, 7.001, 21.758], [9.226, 0.472, 20.025], [0.383, 9.726, 21.564], [6.134, 0.061, 14.898], [0.384, 1.753, 21.758], [5.635, 7.329, 23.572], [0.384, 4.476, 21.566], [6.513, 7.242, 17.081], [9.132, 9.768, 23.519], [9.81, 7.492, 14.646], [8.538, 6.502, 16.996], [2.086, 8.717, 19.119], [9.133, 2.076, 23.572], [6.72, 3.153, 13.679], [3.884, 8.474, 23.149], [7.383, 1.751, 21.758], [3.89, 9.95, 18.843], [5.633, 5.888, 22.05], [6.54, 5.162, 17.441], [2.343, 5.793, 19.99], [5.574, 7.263, 15.151], [7.057, 7.824, 18.9], [2.133, 7.327, 23.574], [8.223, 3.27, 18.623], [5.633, 0.638, 22.048], [9.134, 7.327, 23.574], [5.706, 0.121, 19.824], [3.323, 5.083, 17.71], [3.882, 4.474, 21.567], [1.595, 4.839, 16.409], [7.383, 9.725, 21.562], [0.507, 10.048, 19.436], [3.882, 9.724, 21.565], [6.791, 2.249, 16.404], [2.131, 9.769, 23.522], [2.133, 0.639, 22.049], [0.384, 7.002, 21.759], [9.134, 0.639, 22.047], [5.633, 2.078, 23.573], [5.633, 4.52, 23.524], [5.324, 5.733, 19.919], [9.03, 5.622, 19.862], [7.383, 3.223, 23.149], [3.884, 1.752, 21.759], [10.384, 4.558, 17.798], [3.883, 7.0, 21.762], [7.381, 4.475, 21.565], [2.13, 4.519, 23.525], [7.032, 4.843, 19.393], [9.134, 5.888, 22.049], [7.683, 9.581, 19.469], [8.435, 9.698, 13.95], [7.694, 0.287, 17.919], [3.824, 4.119, 19.468], [6.608, 8.707, 14.157], [9.133, 4.517, 23.522], [2.299, 0.62, 19.849], [2.859, 6.945, 18.496], [5.634, 9.769, 23.521], [9.868, 6.671, 18.294], [7.863, 0.386, 15.951], [3.884, 3.223, 23.15], [1.877, 3.156, 19.385], [3.857, 2.266, 18.454], [5.026, 0.103, 17.286], [7.877, 5.527, 14.596], [2.591, 0.41, 17.301], [8.2, 3.863, 16.311], [6.041, 1.72, 18.309], [2.442, 10.211, 12.918], [0.504, 1.322, 18.277], [3.731, 7.035, 14.154], [4.474, 8.087, 18.063], [0.674, 1.169, 16.001], [10.211, 3.3, 19.503], [5.293, 9.261, 12.687], [2.558, 5.666, 14.997], [0.887, 1.218, 11.728], [10.316, 4.911, 15.156], [6.675, 5.155, 12.688], [10.135, 10.261, 10.712], [3.565, 9.222, 14.75], [9.953, 9.908, 15.965], [5.762, 3.294, 19.597]]}, "run_times": ["melt and quench of 2 cells with the learned potential PET-MAD, 64 runs (166 atoms): 2,064 to 6,425 s each on 4 vCPUs (AMD EPYC, Intel Xeon).", "r²SCAN relaxation, 127 runs (166 atoms): 439 to 4,465 s each on 16 vCPUs (AMD EPYC, Intel Xeon).", "HSE06 single point, 4 runs (166 atoms): 802 to 1,595 s each on 16 vCPUs (AMD EPYC, Intel Xeon).", "r²SCAN relaxation, with no result as it passed its time limit: 21,604 s on 16 vCPUs (AMD EPYC)."]}